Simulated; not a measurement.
{"formula": "CaB5O8(OH)·H2O", "space_group": "P2_1/c", "property": "one free layer's structure and bands, and the energy to peel it off the crystal", "method": {"name": "r²SCAN+rVV10, with HSE06 for the gap that is marked so", "program": "dft", "known_error": "In our tests its exfoliation energies lay within the wide scatter of measurements for three crystals and 35% under the one measurement for a fourth, the gaps of 11 monolayers were on average a fifth narrower than tunnelling spectra give on a substrate (which itself narrows them), and the ionisation energies of three dichalcogenides were within 0.15 eV of the usual values on a substrate, so that with the narrow gaps their affinities came out 0.4 to 0.6 eV too large, while wide-gap BN's ionisation energy was 1.5 eV too small. Those tests were all without HSE06."}, "notes": ["The layers touch through hydrogen atoms and may be held by hydrogen bonds, which hold none of the crystals in our tests.", "Here k is in the reciprocal vectors of the layer's cell.", "The layer's values leave out spin–orbit coupling.", "The shortest contact between the crystal's layers is H–O.", "The layer was relaxed with about 14 Å of vacuum between its images, keeping its symmetry, and wasn't tested for distortions or unstable vibrations. Its cell is converged to about 0.3% by its stress, with any steps made between relaxations in fixed cells.", "The space group and the ground state are the bulk crystal's, as are the sizes of the errors in the later notes, though their warnings about the method hold for the layer too.", "The remaining notes are on the crystal's structure and ground state.", "The gap in r²SCAN+rVV10 is typically 20 to 30% too narrow, by our tests."], "caution": "Some of these results are doubtful; see the notes after them.", "structure": {"free_layer": {"layer_group_in_its_standard_setting": "p11a", "cell": {"a": 6.481, "b": 6.515, "gamma": 119.28}, "columns": ["element", "x", "y", "height_Å"], "atoms": [["Ca", 0.7922, 0.4362, -1.088], ["Ca", 0.7922, 0.9362, 1.088], ["H", 0.7607, 0.9355, -5.663], ["H", 0.8925, 0.6142, -3.769], ["H", 0.0745, 0.5365, -3.503], ["H", 0.0745, 0.0365, 3.503], ["H", 0.8925, 0.1142, 3.769], ["H", 0.7607, 0.4355, 5.663], ["B", 0.6312, 0.8329, -3.889], ["B", 0.8801, 0.9233, -1.873], ["B", 0.4542, 0.7446, -1.702], ["B", 0.2933, 0.0208, -1.515], ["B", 0.1916, 0.3254, -1.296], ["B", 0.1916, 0.8254, 1.296], ["B", 0.2933, 0.5208, 1.515], ["B", 0.4542, 0.2446, 1.702], ["B", 0.8801, 0.4233, 1.873], ["B", 0.6312, 0.3329, 3.889], ["O", 0.6099, 0.842, -5.242], ["O", 0.9051, 0.4814, -3.434], ["O", 0.8501, 0.9346, -3.291], ["O", 0.4298, 0.7124, -3.146], ["O", 0.0624, 0.8561, -1.602], ["O", 0.3618, 0.2612, -1.564], ["O", 0.4722, 0.9742, -1.359], ["O", 0.9583, 0.1579, -1.204], ["O", 0.6693, 0.7503, -1.184], ["O", 0.2422, 0.5504, -1.092], ["O", 0.2422, 0.0504, 1.092], ["O", 0.6693, 0.2503, 1.184], ["O", 0.9583, 0.6579, 1.204], ["O", 0.4722, 0.4742, 1.359], ["O", 0.3618, 0.7612, 1.564], ["O", 0.0624, 0.3561, 1.602], ["O", 0.4298, 0.2124, 3.146], ["O", 0.8501, 0.4346, 3.291], ["O", 0.9051, 0.9813, 3.434], ["O", 0.6099, 0.342, 5.242]], "relaxed_in": "r²SCAN+rVV10"}, "bulk_crystal": {"cell": {"a": 6.511, "b": 19.355, "c": 6.513, "beta": 119.4}, "sites": [["Ca", "4e", 0.1813, 0.1933, 0.0414], ["H", "4e", 0.1213, 0.0391, -0.0542], ["H", "4e", 0.1764, 0.5426, 0.093], ["H", "4e", 0.374, 0.0519, 0.1571], ["B", "4e", 0.0872, 0.155, 0.551], ["B", "4e", 0.2222, 0.6841, 0.3487], ["B", "4e", 0.3229, 0.6716, 0.0417], ["B", "4e", 0.3239, 0.0491, 0.6478], ["B", "4e", 0.4866, 0.6599, 0.7685], ["O", "4e", 0.0099, 0.1912, 0.3204], ["O", "4e", 0.0921, 0.6659, 0.8764], ["O", "4e", 0.1082, 0.0813, 0.5249], ["O", "4e", 0.2149, 0.0718, 0.0677], ["O", "4e", 0.2724, 0.6905, 0.5745], ["O", "4e", 0.3, 0.1884, 0.7257], ["O", "4e", 0.3337, 0.5217, 0.1632], ["O", "4e", 0.3902, 0.6721, 0.282], ["O", "4e", 0.4733, 0.5855, 0.7393], ["O", "4e", 0.5023, 0.6781, 0.9968]], "relaxed_in": "r²SCAN+rVV10", "starting_structure": "a measured one from the Crystallography Open Database"}}, "values": {"exfoliation_energy_meV_per_Å2": 41.4, "exfoliation_energy_meV_per_atom": 40, "exfoliation_energy_without_relaxing_the_layer_meV_per_Å2": 52.7, "layer_band_gap_eV": 6.39, "layer_gap_is_direct": null, "layer_least_direct_gap_eV": 6.41, "layer_least_direct_gap_at": "Γ", "layer_band_gap_hse06_eV": 7.3, "layer_ionisation_energy_eV": 7.65, "layer_electron_affinity_eV": 1.26, "layer_magnetic_order": "none", "layer_thickness_between_outermost_nuclei_Å": 11.33, "layer_strain_when_freed_percent": {"least": -0.5, "greatest": 0.2}, "layer_spacing_in_the_crystal_Å": 9.68, "shortest_contact_between_layers_Å": 1.77}, "ground_state": {"method": "r²SCAN+rVV10", "program": "dft", "energy_above_hull_meV_per_atom": 8, "magnetic_order": "none"}, "notes_on_the_results": {"notes": ["The layer changes its shape when it's freed, with atoms moving by up to 1.8 Å.", "The layer's gap comes out indirect, with its valence top at k = (0.5, 0) and its conduction bottom at Γ, but by under 0.1 eV, too little for the method to settle.", "In HSE06, by the DFT code, at the same positions and without spin–orbit coupling, the layer's gap is 7.30 eV, direct or nearly so. The crystal's gap in HSE06 is 7.33 eV.", "The lowest empty level lies so near the vacuum's that it may be a diffuse state, which spreads out from the layer's faces. Its depth, and so the gap and the affinity, can depend much on the functional."]}, "run_times": {"this_property": ["r²SCAN+rVV10 single point, 16 runs: from 15 s (38 atoms, 16 k-points, cell with vacuum) to 27 s (76 atoms, 32 k-points) on 16 vCPUs (AMD EPYC), summing to 6.5 min.", "r²SCAN+rVV10 relaxation in a fixed cell, 8 runs: from 17 s (38 atoms, 16 k-points, cell with vacuum, 6 steps) to 59 s (76 atoms, 32 k-points, 10 steps) on 16 vCPUs (AMD EPYC), summing to 5.3 min.", "r²SCAN+rVV10 single point with band energies, 2 runs (38 atoms, 16 k-points, cell with vacuum): 26 s (bands at 20 k-points) and 50 s (bands at 52 k-points) on 16 vCPUs (AMD EPYC).", "HSE06 single point with band energies, 2 runs (9 k-points): 22 s (38 atoms, bands at 2 k-points, cell with vacuum) and 23 s (76 atoms, bands at 1 k-point) on 32 vCPUs (AMD EPYC).", "Together these used 3.9 vCPU-hours."]}}